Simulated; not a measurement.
{"formula": "Sr3(BO3)P", "space_group": "P6_3/mmc", "property": "point defect", "of": {"defect": "Li on Sr's site", "site": ["Sr", "4f", "1/3", "2/3", 0.6009]}, "method": {"name": "HSE06 supercell at one k-point, with the atoms held where r²SCAN left them after a search in PBEsol, and corrected for its size", "program": "VASP 6.6.1, with our DFT code for the band gap and the permittivities, and pydefect 0.10.1 for the correction", "known_error": "Only two deep acceptors' levels were checked, which were 0.06 and 0.13 eV deeper than measured; it binds localised holes less deeply than our study in r²SCAN, by up to 2 eV in the widest gaps."}, "notes": ["Charges from +1 to −1 were calculated, in a supercell of 64 atoms whose images lie 10.5 Å apart. There, at one mean-value k-point, away from Γ, VASP relaxed nine defect structures with PBEsol, and then, with r²SCAN, the best at each charge that the defect held. A relaxation stops, often at its first step in the second functional, once it is predicted to gain under 4 meV more in the first or 8 meV in the second, and that gain is counted. One that runs out of steps may have up to 50 meV left. The size correction (after Kumagai and Oba) uses a static permittivity of 10.5 to 12.6 by axis. Of two sites it is on the one that is lowest at a charge of −1, by 0.51 eV in PBEsol. Its other charges were started only there, and on another site its levels may differ.", "Only the nearest neighbours are listed, so longer bonds may be left out.", "The remaining notes are on the crystal's structure and ground state.", "The gap in r²SCAN is typically 20 to 30% too narrow, by our tests."], "caution": "Some of these results are doubtful; see the notes after them.", "values": {"host_band_gap_eV": 2.91, "stable_charges": [0, -1], "further_charges_may_be_stable": true, "transition_levels": [{"charges": "0/-1", "above_valence_band_eV": null, "below_conduction_band_eV": null}]}, "structure": {"cell": {"a": 5.262, "c": 12.742}, "sites": [["Sr", "2b", 0, 0, 0.25], ["Sr", "4f", "1/3", "2/3", 0.6009], ["B", "2c", "1/3", "2/3", 0.25], ["P", "2a", 0, 0, 0], ["O", "6h", 0.4845, 0.969, 0.25]], "relaxed_in": "r²SCAN", "starting_structure": "a measured one from the Crystallography Open Database"}, "ground_state": {"method": "r²SCAN", "program": "our DFT code", "energy_above_hull_meV_per_atom": 0, "magnetic_order": "none"}, "notes_on_the_results": {"notes": ["VASP then ran HSE06 on three of the defect's structures and on the perfect cell, with the atoms held. Those are the states that were stable in r²SCAN or might become so, and the hybrid hasn't tested any other charge. The valence-band top is the perfect cell's highest level, moved by r²SCAN's step from its k-point to the true top, and the gap of 2.9 eV is HSE06's by our DFT code.", "As the Fermi level rises through the gap, the defect's charge goes from 0 to −1. (0/−1) isn't settled: at a charge of 0, the study in r²SCAN, with self-interaction taken out, traps its hole, and the hybrid binds it less than that study does, and by under 0.6 eV if at all, on a structure from that study. It isn't known whether the defect can turn positive.", "Counting from the valence-band top, the study from r²SCAN's energies, in the same gap, has (0/−1) at 0.78 eV. That study's energy at a charge of 0 isn't plain r²SCAN's, whose self-interaction tends to spread a carrier. The trapped hole's energy is taken from its orbital, as calculated in the same structure without that carrier.", "At a charge of −1, it has 3 O at 1.96 Å, where Sr had 3 O at 2.52 Å and 3 P at 3.30 Å (of which 3 P are now 3.85 Å away), and lies 0.9 Å off the site.", "With self-interaction taken out, the study in r²SCAN traps a hole 0.78 eV from the valence-band top, at a charge of 0. Methods can differ by half an eV or more on such a carrier, even on one structure.", "These further numbers aren't settled. A state at a charge of 0 isn't counted, since a carrier is bound less than in r²SCAN with its self-interaction taken out. If it is counted, then by HSE06's own states, at 0 and −1, (0/−1) lies 0.42 eV above the valence-band top.", "No starting structure put a second hole into the first one's distortion, so a state with two may lie lower than any here, which would deepen its level or add one.", "HSE06 often makes so wide a gap too narrow, by a few tenths of an eV or, in the widest, by over 2 eV, so levels may lie further from one edge or both than is given, and one just inside the true gap may be missed."]}, "run_times": {"this_property": ["Our DFT code, r²SCAN single point (16 atoms, 50 k-points): 11 s on 4 vCPUs (AMD EPYC).", "Our DFT code, HSE06 single point with band energies (16 atoms, 50 k-points, bands at 2 k-points): 55 s on 16 vCPUs (AMD EPYC).", "Our DFT code, r²SCAN single point with band energies (16 atoms, 108 k-points, bands at 4 k-points): 12 s on 4 vCPUs (AMD EPYC).", "Our DFT code, r²SCAN DFPT Γ-point phonons, permittivity and Born charges with their ground state (16 atoms, 75 k-points, further k-points of its own for the field's response): 39 s on 16 vCPUs (AMD EPYC).", "pydefect, finite-size charge corrections, 15 runs: 2 to 4 s each on 4 vCPUs (AMD EPYC), summing to 41 s.", "Its runs, timed or not, include those on the perfect crystal, and the semilocal search for the defect's structures."]}}